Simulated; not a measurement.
{"formula": "C22H24CuN4O4", "space_group": "P-1", "property": "surface energy and band edges", "of": {"face": "(0 1 0)", "termination": "H (out of C2H), with CH2 at 0.77 Å, 2 C (out of C2H) at 1.18 Å and H at 1.75 Å beneath it as cut"}, "method": {"name": "r²SCAN+rVV10 on a slab, with HSE06 for the band edges that are marked so", "program": "dft", "known_error": "Magnets with a gap are untested, and on ten faces of other crystals ionisation energies were on average 0.8 eV too low in r²SCAN and 0.4 eV off in HSE06, and up to 1.7 and 1.1 too low."}, "notes": ["The slab was started in the crystal's magnetic order, and no other was tried at the face.", "Layers, chains or molecules can stay where the learned potential left them, with forces under the limit, so the outer atoms' moves are unsure.", "The moments are sizes, for each element's outermost atoms, however deep those lie. Each is within a sphere whose radius is about 0.4 of its atom's shortest bond, so a change in that bond at the face changes the value by that alone.", "The cut isn't flat, but goes round some atoms.", "The cut breaks no bond between nearest neighbours.", "The slab's atoms weren't shaken in DFT, so any distortion that orders the orbitals at the face may have been missed. In our tests with a U on six faces whose ions have a choice of orbitals, shaking lowered two surface energies, by 12 and 23%.", "The slab is bare and stoichiometric. A learned potential (PET-OMat) chose its cut and starting positions, from which r²SCAN+rVV10 relaxed it, with its middle held. A reconstruction may have been missed.", "The remaining notes are on the crystal's structure and ground state.", "r²SCAN binds monovalent Cu in oxides too weakly against divalent Cu and the metal, by about 0.1 eV for each Cu atom in our test against measurement. So it makes Cu₂O unstable against CuO and Cu, though the real one is stable.", "Without a U, the gap in r²SCAN+rVV10 of a compound with moments on an open d shell can be several times too narrow.", "r²SCAN+rVV10 can choose the wrong magnetic order, or give one to a crystal that really has none."], "caution": "The crystal's structure or ground state is in some doubt; see the notes after the results.", "values": {"surface_energy_J_per_m2": 0.12, "ionisation_energy_eV": 5.15, "electron_affinity_eV": 3.29, "ionisation_energy_hse06_eV": 6.11, "electron_affinity_hse06_eV": 2.19, "gap_at_face_eV": 1.86, "tensile_surface_stress_averaged_over_directions_N_per_m": 0.0, "outer_atoms_move_out_from_slab_middle_A": {"H": 0.01}, "moment_within_spheres_of_topmost_atoms_μB": {"Cu": 0.65}, "their_moment_within_spheres_in_the_crystal_μB": {"Cu": 0.65}}, "structure": {"cell": {"a": 7.261, "b": 8.252, "c": 8.762, "alpha": 81.04, "beta": 84.85, "gamma": 73.98}, "sites": [["N", "2i", 0.2646, 0.86, 0.992], ["N", "2i", 0.4297, 0.2354, 0.9509], ["H", "2i", 0.0639, 0.7452, 0.4919], ["H", "2i", 0.1125, 0.3568, 0.539], ["H", "2i", 0.1367, 0.7337, 0.7468], ["H", "2i", 0.1794, -0.0145, 0.4884], ["H", "2i", 0.1672, 0.4782, 0.1281], ["H", "2i", 0.2346, 0.1491, 0.3541], ["H", "2i", 0.2917, 0.5791, 0.3385], ["H", "2i", 0.3052, 0.2514, 0.8947], ["H", "2i", 0.3674, 0.5196, 0.6021], ["H", "2i", 0.3681, 0.9359, 0.1814], ["H", "2i", 0.4153, 0.0069, 0.6653], ["H", "2i", 0.4661, 0.1803, 0.5397], ["Cu", "1a", 0, 0, 0], ["C", "2i", 0.0555, 0.1803, 0.7299], ["C", "2i", 0.0752, 0.2355, 0.5573], ["C", "2i", 0.2263, 0.102, 0.4778], ["C", "2i", 0.287, 0.6897, 0.7718], ["C", "2i", 0.3164, 0.4289, 0.1568], ["C", "2i", 0.3575, 0.7493, 0.8888], ["C", "2i", 0.388, 0.4851, 0.2741], ["C", "2i", 0.3964, 0.8631, 0.0857], ["C", "2i", 0.4173, 0.5721, 0.6916], ["C", "2i", 0.4235, 0.062, 0.5432], ["C", "2i", 0.4478, 0.3112, 0.0759], ["O", "2i", 0.0007, 0.045, 0.7712], ["O", "2i", 0.0938, 0.2643, 0.8243]], "relaxed_in": "r²SCAN+rVV10", "starting_structure": "a measured one from the Crystallography Open Database", "slab": {"atoms": 165, "thickness_A": 23.6, "surface_cell": {"a": 7.26, "b": 8.76, "gamma": 95.1}}}, "ground_state": {"method": "r²SCAN+rVV10", "program": "dft", "energy_above_hull_meV_per_atom": 148, "magnetic_order": "ferromagnetic", "kind_of_order_is_decided_in_this_method": false}, "notes_on_the_results": {"notes": ["The remaining notes are on the crystal's structure and ground state.", "Its volume ends 6% smaller than in the measured structure from which it began. The calculation leaves out thermal and zero-point expansion.", "The magnetic order is undecided, since the lowest states are too close to rank with confidence. The spins lie 7.3 Å or more apart and hardly couple, so they would be paramagnetic at all but the lowest temperatures."]}, "run_times": {"this_property": ["The learned potential PET-OMat, first guess at the structure, which DFT may not use (55 atoms): 32 s on 4 vCPUs (AMD EPYC).", "The learned potential PET-OMat, screening and relaxations of candidate slabs, 6 runs: from 8 s (at most 96 atoms) to 23 min (at most 200 atoms, 13 faces) on 16 vCPUs (AMD EPYC), summing to 41 min.", "r²SCAN+rVV10 relaxation in a fixed cell, 8 runs (spin-polarised, cell with vacuum): from 2.5 min (165 atoms, 4 k-points, 11 steps) to 8.5 min (275 atoms, 6 k-points, 14 steps) on 16 vCPUs (AMD EPYC), summing to 32 min.", "r²SCAN+rVV10 single point, 15 runs (spin-polarised): from 19 s (55 atoms, 36 k-points) to 3.3 min (275 atoms, 9 k-points, cell with vacuum) on 16 vCPUs (AMD EPYC), summing to 17 min.", "r²SCAN+rVV10 single point with band energies, 5 runs (spin-polarised): from 12 s (55 atoms, 18 k-points, bands at 1 k-point) to 5.8 min (275 atoms, 9 k-points, bands at 14 k-points, cell with vacuum) on 16 vCPUs, summing to 15 min.", "HSE06 single point with band energies (55 atoms, 18 k-points, bands at 1 k-point, spin-polarised): 64 s on 16 vCPUs (AMD EPYC).", "HSE06 single point, 4 runs (4 k-points, spin-polarised, cell with vacuum): from 2.7 min (110 atoms) to 7.8 min (165 atoms) on 16 vCPUs (AMD EPYC), summing to 21 min.", "Together these used 34 vCPU-hours.", "These runs were for 4 cuts of its faces together."]}}